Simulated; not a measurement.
{"step": "MoNF* → MoF* + N*", "face": "β-Mo₂N(001)", "about": "Part of a network of reactions for the thermal atomic layer deposition of Mo2N on itself. The slab was cut from the crystal at rev-vdW-DF2's lattice (a = 4.244, c = 7.987 Å), and is 10.3 Å thick, with its lowest 67% of atoms held and Mo and N outermost. In rev-vdW-DF2 it had the lowest surface energy of 12 endings with the film's own formula, of 8 low-index faces that aren't polar, each in its smallest cell. In rev-vdW-DF2's tests of this slab with Cl, CO and an adatom, a finer k-mesh than the energies' moved an energy of adsorption by up to 0.03 eV (1.3%), a wider cell (where the site was the same) by 0.01 eV (0.4%), and more held layers by 0.01 eV (0.6%), where the percentages are of those energies' mean size. In rev-vdW-DF2 3.5% of the bulk crystal's phonon modes are imaginary, down to 125i cm⁻¹, so it may distort, though this slab didn't. By that functional's static energies this ending would take up more N wherever the film is stable, so a lone fragment here binds to a face that would probably be partly covered. Vibrations are taken on a rigid slab, so by the reduced mass the stretch of a bond to one of its N, other than H's, can be a quarter or more too low. The film is taken to be this form of the crystal, though it may grow in another, or be amorphous.", "method": "Plane-wave PAW DFT in our DFT code. rev-vdW-DF2 made the structures and vibrations, from starts that learned potentials proposed, and r²SCAN+rVV10, optB88-vdW and RPBE are single points on those structures. optB88-vdW is close kin to rev-vdW-DF2, so their agreement shows little, and RPBE has no dispersion, so it binds large fragments too weakly. A star marks what is adsorbed. Each fragment is alone in its cell on a clean face, where a film that grows is crowded and rough. Energies are electronic, with no zero-point energy unless they say so. The slab is Mo72N36, with its lowest 72 atoms held, in a cell of 1.08 nm² by 27.5 Å, with a dipole correction. Its k-mesh is 2×2 shifted for structures and 3×3 shifted for energies, which are extrapolated from a Gaussian smearing of 0.2 eV. Each energy had a search for lower electronic states. rev-vdW-DF2's also tested for a magnet, and the other methods have spin only where it found one. Wavenumbers are with the slab held still, so by the reduced mass the stretch of a bond to one of its atoms is too low, by up to about half where that atom is much the lighter. Reactants and products are each at their lowest found, and apart, from runs that aren't among those timed here. Atoms count as bonded within 1.22 times the sum of their covalent radii plus 0.1 Å, and hollows of different stacking aren't told apart.", "search": "The learned potential PET-MAD began 18 scans and 40 guesses with the bonds half made, and refined the lowest, which it also tried at 24 other places. Another learned potential climbed from 32 copies of the lowest tops. DFT tried 3 of the lowest paths, and a lower one may exist. Moves between sites and conformers are taken to be faster than the step. One calculator jumped between all these structures, which is the likely cause of any warning on its trajectory's energy.", "known_errors": ["Against 15 barriers of small molecules on Ru, Rh, Ir and NiAl, derived from measurements (three are those of functionals that match molecular beams, one of them RPBE), the mean absolute error was 0.41 eV (46% of the mean size) in rev-vdW-DF2, 0.50 (55%) in r²SCAN+rVV10, 0.35 (39%) in optB88-vdW and 0.16 (18%) in RPBE. On average rev-vdW-DF2 put the 7 from the gas 0.56 eV (77%) too low, the 5 splittings on the surface 0.29 eV (31%) too low and the 3 recombinations 0.28 eV (22%) too high. In rev-vdW-DF2, 29 differences between them of over 0.2 eV (0.87 on average) were 58% off, and 86% had the right sign. So rev-vdW-DF2 missed our pass mark (0.2 eV and 25%, with differences under 50% off and 85% right in sign). RPBE met it. Trends between faces are barely tested. No measured case had a halogen, a precursor or a large ligand, or was on Mo or a silicide.", "In all 26 whole reactions that were checked against tabulated enthalpies (of metal halides, carbonyls and RuO₄), all four methods put the way from the gaseous precursor to the film too far uphill, by a mean 1.6 to 1.9 eV a molecule (47% to 57% of the mean size). Their spread doesn't show this error, and how it's shared among the steps is unknown.", "A random 162 steps were searched again on PET-MAD alone, about three times as hard and from another seed. In rev-vdW-DF2 its top was over 0.1 eV lower (about 14% of a typical barrier) in 24, and that much higher in 11. Only 10 of the lower ones were converged saddles that lead to the products, and those were at most 0.5 eV lower.", "As a test of the program alone, VASP made r²SCAN+rVV10 single points on the same structures for 1099 steps of smaller fragments without spin. Its barriers differed from our DFT code's by a mean 0.004 eV (0.6% of their mean size), and by at most 0.03."], "outcome": "The top is a saddle that was converged on DFT's forces, with a negative curvature along its mode. DFT relaxations from its two sides gave the structures before and after it. Those could stop at 0.05 eV/Å, so either may be a shelf and no true minimum.", "top_above_the_reactants_eV": {"rev-vdW-DF2": 0.98, "r²SCAN+rVV10": 1.08, "optB88-vdW": 0.95, "RPBE": 0.88, "range": "0.20 eV, 21% of their mean size (0.13 eV without RPBE)"}, "reaction_energy_eV": {"rev-vdW-DF2": 0.24, "r²SCAN+rVV10": 0.4, "optB88-vdW": 0.27, "RPBE": 0.33, "range": "0.16 eV, 52% of their mean size (0.16 eV without RPBE)", "signs": "agree"}, "rates": {"about": "By transition-state theory, at kT/h over the highest in free energy of the top and the two sides, with no tunnelling, diffusion or count of equivalent paths. Where two fragments meet, a constant is per site, and is to be multiplied by both coverages. The adsorbate's atoms vibrate harmonically on a rigid slab, with imaginary modes and those under 50 cm⁻¹ raised to that, which understates the entropy of what is loosely bound.", "°C": [200, 300, 400], "forward": {"rev-vdW-DF2_zero_point_change_to_the_top_eV": -0.04, "rev-vdW-DF2_prefactor_over_the_top_at_300_°C_per_s": "9.0e+12", "log10_rate_constant_per_s": {"rev-vdW-DF2": [2.8, 4.7, 5.9], "r²SCAN+rVV10": [1.9, 3.8, 5.2], "optB88-vdW": [3.3, 5.0, 6.2], "RPBE": [4.0, 5.6, 6.7], "range": [2.1, 1.8, 1.5], "range_without_RPBE": [1.4, 1.2, 1.0]}}, "backward": {"rev-vdW-DF2_zero_point_change_to_the_top_eV": -0.01, "rev-vdW-DF2_prefactor_over_the_top_at_300_°C_per_s": "2.5e+12", "log10_rate_constant_per_s": {"rev-vdW-DF2": [4.5, 5.9, 6.9], "r²SCAN+rVV10": [5.3, 6.5, 7.4], "optB88-vdW": [5.3, 6.5, 7.4], "RPBE": [6.7, 7.7, 8.4], "range": [2.2, 1.8, 1.5], "range_without_RPBE": [0.8, 0.6, 0.5]}}}, "in_rev-vdW-DF2": {"apart": {"MoNF*": "Mo to 4 Mo; N to 2 Mo", "MoF*": "Mo to 5 Mo", "N*": "N to 4 Mo"}, "along_the_path": {"before": {"eV_against_the_top_on_the_structures_mesh": -0.5, "parting_Mo1–N3_Å": 1.99, "bonded": "Mo to 3 Mo and 1 N; N to 4 Mo"}, "top": {"eV_against_the_top_on_the_structures_mesh": 0.0, "parting_Mo1–N3_Å": 2.58, "bonded": "Mo to 3 Mo and 1 N; N to 4 Mo"}, "after": {"eV_against_the_top_on_the_structures_mesh": -0.26, "parting_Mo1–N3_Å": 3.28, "bonded": "Mo to 3 Mo and 1 N; N to 5 Mo"}}, "at_the_top": {"bonds_to_the_slab_Å": {"Mo1–N(s)": [1.91], "Mo1–Mo(s)": [2.37, 2.7, 2.89], "N3–Mo(s)": [2.05, 2.16, 2.2, 2.29]}, "own_bonds_Å": {"Mo1–F2": 1.91, "Mo1–N3": 2.58}, "bader_charge_e": -0.85, "bader_charges_e": {"Mo1": 1.07, "F2": -0.67, "N3": -1.24}, "work_function_eV": {"clean": 4.15, "with_it": 4.76}, "d_band_centre_of_the_bonded_atoms_when_clean_eV": -0.31, "largest_move_of_a_slab_atom_Å": 1.1, "wavenumbers_cm-1": "171i 64 81 182 216 245 357 439 604", "structure_Å": "Mo1 0.00 0.00 1.63; F2 -0.91 0.40 3.26; N3 0.77 2.24 0.63; Mo(s) -0.68 0.97 -0.42; N(s) 1.31 -1.16 0.85; Mo(s) 2.08 0.88 -0.17; Mo(s) -0.52 -1.96 -0.14; Mo(s) 2.28 3.73 -0.24; Mo(s) -0.49 3.75 -0.28"}}, "notes_on_the_results": {"doubts": ["The top moves an atom of the slab by 1.1 Å, so it doesn't simply lie on the face as that was cut."]}, "run_times": ["a search for a fragment's poses with the learned potential PET-MAD (111 atoms): 571 s on 16 vCPUs (AMD EPYC).", "a search for a step's saddles with the learned potential PET-MAD (111 atoms): 496 s on 16 vCPUs (AMD EPYC).", "rev-vdW-DF2 search for a saddle and its ends in our DFT code, with the learned potential PET-MAD choosing the steps, 2 runs (111 atoms): 760 to 2,763 s each on 16 vCPUs (AMD EPYC).", "rev-vdW-DF2 relaxation of a slab in our DFT code (108 atoms): 56 s on 16 vCPUs (AMD EPYC).", "rev-vdW-DF2 single point on a slab in our DFT code, with a search for lower electronic states, 3 runs (108 to 111 atoms): 31 to 1,487 s each on 16 vCPUs (AMD EPYC, Intel Xeon).", "r²SCAN+rVV10 single point on a slab in our DFT code, with a search for lower electronic states, 2 runs (108 to 111 atoms): 227 to 357 s each on 16 vCPUs (AMD EPYC, Intel Xeon).", "optB88-vdW single point on a slab in our DFT code, with a search for lower electronic states, 2 runs (108 to 111 atoms): 88 to 95 s each on 16 vCPUs (AMD EPYC, Intel Xeon).", "RPBE single point on a slab in our DFT code, with a search for lower electronic states, 2 runs (108 to 111 atoms): 58 to 122 s each on 16 vCPUs (AMD EPYC, Intel Xeon).", "searches for saddles and their ends with a learned potential, and not DFT (111 atoms): 36 s on one shared H100.", "rev-vdW-DF2 force constants of an adsorbate by finite differences in our DFT code (111 atoms): 873 s on 16 vCPUs (Intel Xeon)."]}